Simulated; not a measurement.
{"formula": "Rb2UNpN4", "space_group": "P2/m", "property": "relaxed structure and formation energy", "method": {"name": "r²SCAN", "program": "dft", "known_error": "On compounds of Pa to Cm in our tests, with or without rVV10, it missed over 50 measured formation enthalpies by 0.07 to 0.08 eV per atom and 147 volumes by 2.2% on average."}, "notes": ["A learned potential took the relaxation's first steps, and DFT finished it. No distortion of lower symmetry was looked for, except any that an order of spins or orbitals brings, so the crystal may be unstable against one.", "The values with spin–orbit coupling rest on a further run, with no atom moved and the spins started along c. All the others leave it out. With Pa to Cm we haven't tested the coupling's effect on the formation energy against measurement, and it can differ much between functionals and between programs.", "The hull is built from a list of measured and predicted phases of these elements, in the same method. Most of those were relaxed by a learned potential and then loosely by DFT, which in a few left the potential's cell as it was.", "In our tests the cohesive energies of Th to Cm missed by up to 1 eV per atom.", "A label such as Rb1 counts that element's sites, in the structure's order.", "The formation energy is relative to bcc Rb, α-U, α-Np and N₂ molecules.", "Our list of phases has no other structure of this formula, so none was compared.", "A partly filled 5f shell has several states in r²SCAN, and a calculation can end in one that is up to 0.1 eV per atom above the lowest, with another gap and another ranking of the magnetic orders. In our tests, r²SCAN's volumes for metals with moments on uranium, plutonium or americium ran from 6% too small to 15% too large. In our tests against measurement, r²SCAN bound U₂N₃ too strongly, by 0.12 to 0.15 eV per atom, though it had UN's formation energy right.", "The moments on uranium and neptunium are the spins alone, without the orbital moment, which opposes the spin and is usually as large or larger. The real moments on uranium and neptunium, and their order, may be quite different, and in many such metals they vanish.", "Uranium and neptunium have no stable isotopes, so this crystal is radioactive.", "r²SCAN can give a metal moments that are too large, or that the real one lacks, and can choose the wrong order."], "caution": "Some of these results are doubtful; see the notes after them.", "structure": {"cell": {"a": 6.196, "b": 3.523, "c": 6.986, "beta": 107.45}, "sites": [["Rb", "1a", 0, 0, 0], ["Rb", "1e", 0.5, 0.5, 0], ["U", "1f", 0, 0.5, 0.5], ["Np", "1g", 0.5, 0, 0.5], ["N", "2m", 0.2054, 0, 0.6538], ["N", "2n", 0.2771, 0.5, 0.3508]], "relaxed_in": "r²SCAN", "before_relaxation": {"source": "a calculated one from the Alexandria database", "space_group": "P2/m", "cell": {"a": 6.151, "b": 3.549, "c": 7.014, "beta": 107.12}, "sites": [["Rb", "1a", 0, 0, 0], ["Rb", "1e", 0.5, 0.5, 0], ["U", "1f", 0, 0.5, 0.5], ["Np", "1g", 0.5, 0, 0.5], ["N", "2m", 0.2088, 0, 0.6508], ["N", "2n", 0.2777, 0.5, 0.3517]]}}, "values": {"formation_energy_eV_per_atom": -1.114, "energy_above_hull_meV_per_atom": 0, "cohesive_energy_eV_per_atom": 4.92, "band_gap_eV": 0.0, "states_at_fermi_level_per_eV_per_atom": 0.28, "unenhanced_sommerfeld_coefficient_mJ_per_K2_per_mol_of_atoms": 0.65, "density_g_per_cm3": 8.01, "volume_Å3_per_atom": 18.18, "magnetic_order": "ferromagnetic", "kind_of_order_is_decided_in_this_method": false, "net_moment_μB_per_formula_unit": 3.0, "formation_energy_with_spin_orbit_eV_per_atom": -1.151, "band_gap_with_spin_orbit_eV": 0.0, "states_at_fermi_level_with_spin_orbit_per_eV_per_atom": 0.3, "dimensions_of_bonding": 3, "is_polar": false, "nearest_neighbours_Å": {"U–N": 2.25, "Np–N": 2.29, "Rb–N": 3.05}, "neighbours": {"Rb1": "6 N (2 at 3.05 and 4 at 3.09 Å)", "Rb2": "6 N (4 at 3.10 and 2 at 3.15 Å)", "U": "6 N (4 at 2.25 and 2 at 2.26 Å), 2 U at 3.52 Å and 4 Np at 3.56 Å [UN₆ octahedron, angles 77 to 103°]", "Np": "6 N (4 at 2.29 and 2 at 2.38 Å), 2 Np at 3.52 Å and 4 U at 3.56 Å [NpN₆ octahedron, angles 76 to 104°]", "N1": "2 U at 2.25 Å, 1 Np at 2.38 Å and 3 Rb (1 at 3.05 and 2 at 3.10 Å)", "N2": "1 U at 2.26 Å, 2 Np at 2.29 Å and 3 Rb (2 at 3.09 and 1 at 3.15 Å)"}, "shortest_distances_of_other_pairs_Å": {"Rb–Rb": 3.52, "Rb–U": 3.91, "Rb–Np": 3.91}, "lowest_mixture_of_other_formulas": [{"formula": "UN2", "space_group": "Fm-3m", "share_of_atoms": 0.375, "formation_energy_eV_per_atom": -1.558, "structure_is_from": "the Materials Project"}, {"formula": "Np16N25", "space_group": "R3", "share_of_atoms": 0.32, "formation_energy_eV_per_atom": -1.52, "structure_is_by_analogy": true}, {"formula": "Rb", "share_of_atoms": 0.223}, {"formula": "RbN2", "space_group": "Cmcm", "share_of_atoms": 0.082, "formation_energy_eV_per_atom": -0.19, "structure_is_from": "Alexandria"}], "energy_above_that_mixture_meV_per_atom": -27}, "notes_on_the_results": {"notes": ["The states at the Fermi level are averaged over about 0.1 eV. Its bands overlap so little that this average may be what gives it most of them, so they and the Sommerfeld coefficient are only rough.", "Through its 6 N, U shares edges with 2 U and 4 Np. Through its 6 N, Np shares edges with 4 U and 2 Np. That count leaves out Rb.", "The magnetic order is undecided, since the lowest states are too close to rank with confidence.", "Any gap is under 0.05 eV, as the valence and conduction bands touch or nearly do. DFT can miss strong correlation in the 5f bands of uranium and neptunium, so the real states at the Fermi level may be quite different.", "With spin–orbit coupling it has no gap, as the valence and conduction bands, of both spins together, touch. Without it there is none, as they touch."]}, "run_times": {"relaxation_and_ground_state": ["The learned potential PET-OMat, first guess at the structure, which DFT may not use (8 atoms): 7 s on 4 vCPUs (AMD EPYC).", "r²SCAN single point, 9 runs (8 atoms): from 31 s (210 k-points, light settings) to 2.7 min (72 k-points, spin-polarised) on 4 vCPUs (Intel Xeon), summing to 15 min.", "r²SCAN single point, 16 runs (spin-polarised): from 66 s (16 atoms, 120 k-points, light settings) to 16 min (32 atoms, 75 k-points) on 16 vCPUs (Intel Xeon), summing to 55 min.", "r²SCAN relaxation, 5 runs (spin-polarised): from 3.2 min (16 atoms, 64 k-points, 10 steps) to 5.7 min (8 atoms, 588 k-points, 7 steps) on 16 vCPUs (Intel Xeon), summing to 21 min.", "r²SCAN relaxation (32 atoms, 36 k-points, spin-polarised, 10 steps): 27 min on 32 vCPUs (Intel Xeon).", "r²SCAN relaxation, with its SCF unconverged (32 atoms, 36 k-points, spin-polarised): 4.6 min on 16 vCPUs (Intel Xeon).", "r²SCAN single point with band energies, 5 runs (8 atoms, 588 k-points, spin-polarised): from 67 s (bands at 15 k-points) to 2.8 min (bands at 435 k-points) on 16 vCPUs (Intel Xeon), summing to 8.5 min.", "r²SCAN single point with density of states (8 atoms, 128 k-points, 1,024-point k-mesh for the density of states, spin-polarised): 37 s on 16 vCPUs (Intel Xeon).", "r²SCAN+SOC single point with density of states (8 atoms, 128 k-points, 1,024-point k-mesh for the density of states): 4.7 min on 16 vCPUs (Intel Xeon).", "r²SCAN+SOC single point with band energies (8 atoms, 128 k-points, bands at 22 k-points): 2.1 min on 16 vCPUs (Intel Xeon).", "Together these used 41 vCPU-hours."]}}